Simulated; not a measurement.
{"formula": "TaFe", "space_group": "Pm-3m", "property": "plasma frequency and Fermi velocity", "method": {"name": "r²SCAN", "program": "The DFT code and BoltzTraP2 26.3.1", "known_error": "In our tests on 28 metals, its plasma frequencies missed the measured ones by 13% in the median and were mostly too high, most of all in the magnets Fe and FeSn, at 1.7 and 2.6 times the measured."}, "notes": ["BoltzTraP2 interpolated the bands from 240 irreducible k-points. The sums over the Fermi surface are at 300 K, without spin–orbit coupling. The plasma frequency is Drude's, unscreened. All electrons are taken to have one mean free path λ, which isn't calculated. Correlations that make electrons heavier are left out.", "These are the figures of the magnetic order that is given, and can change much with that order.", "The remaining notes are on the crystal's structure and ground state.", "r²SCAN puts the magnetic metals Cr, Fe and Co too low in energy beside many of their compounds, so one that has been made can seem unstable, most of all where that element is among its competing phases.", "r²SCAN can give a metal moments that are too large, or that the real one lacks, and can choose the wrong order."], "caution": "The crystal's structure or ground state is in some doubt; see the notes after the results.", "values": {"plasma_frequency_eV": 5.47, "rms_fermi_velocity_1e5_m_per_s": 5.28, "resistivity_times_mean_free_path_1e-16_ohm_m2": 8.91, "spin_polarisation_of_current_percent": 61}, "structure": {"cell": {"a": 3.062}, "sites": [["Ta", "1a", 0, 0, 0], ["Fe", "1b", 0.5, 0.5, 0.5]], "relaxed_in": "r²SCAN", "starting_structure": "a calculated one from the Open Quantum Materials Database"}, "ground_state": {"method": "r²SCAN", "program": "dft", "energy_above_hull_meV_per_atom": 43, "magnetic_order": "ferromagnetic"}, "notes_on_the_results": {"notes": ["The mean plasma frequency is 4.91 eV for the majority spin and 2.41 eV for the minority spin, which add in squares. In these sums the two spins have 0.49 and 0.10 states per eV and atom, with root-mean-square velocities of 5.19 and 5.71 × 10⁵ m/s. With one relaxation time, the current's spin polarisation is 61%, in favour of the majority spin.", "The remaining notes are on the crystal's structure and ground state.", "Another structure of this formula, one from the Materials Project in space group R-3m, lies 42 meV per atom below the crystal."]}, "run_times": {"this_property": ["r²SCAN single point with band energies, 3 runs (2 atoms, 8,192 k-points, spin-polarised): from 16 s (bands at 240 k-points) to 23 s (bands at 320 k-points) on 4 vCPUs (Intel Xeon), summing to 60 s.", "BoltzTraP2, band interpolation and Boltzmann transport, 2 runs (2 atoms): 10 s (5 bands, 110 irreducible k-points) and 10 s (6 bands, 240 irreducible k-points) on 4 vCPUs (AMD EPYC).", "Together these used 5.3 vCPU-minutes."]}}